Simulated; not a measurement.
{"formula": "K2PbCuF8", "space_group": "P-1", "property": "refractive index and optical absorption", "method": {"name": "r²SCAN by independent particles, moved to HSE06's gap, without excitons, local fields, phonons or spin–orbit coupling", "program": "dft", "known_error": "We have no test on magnets, and in our tests on 54 other crystals with direct gaps over 1.2 eV, it missed the refractive index measured below the gap by 3% on average."}, "notes": ["The onsets share the error of HSE06's gap. In our tests on 44 magnetic insulators of 3d metals, HSE06 missed the measured gap, mostly an edge of absorption, by 0.7 eV on average, and was usually too wide.", "The remaining notes are on the crystal's structure and ground state.", "r²SCAN can choose the wrong magnetic order, or give one to a crystal that really has none."], "caution": "Some of these results are doubtful; see the notes after them.", "structure": {"cell": {"a": 4.776, "b": 5.825, "c": 7.465, "alpha": 82.8, "beta": 86.74, "gamma": 84.67}, "sites": [["K", "2i", 0.4062, 0.4859, 0.2593], ["Pb", "1a", 0, 0, 0], ["Cu", "1b", 0, 0, 0.5], ["F", "2i", 0.1217, 0.1039, 0.2504], ["F", "2i", 0.1246, 0.2897, 0.8397], ["F", "2i", 0.2607, 0.7517, 0.5072], ["F", "2i", 0.371, 0.8011, 0.9649]], "relaxed_in": "r²SCAN", "starting_structure": "a calculated one from the Alexandria database"}, "values": {"refractive_index_at_long_wavelengths": 1.47, "electronic_permittivity": 2.15, "refractive_index_at_589_nm": 1.48, "refractive_index_at_589_nm_by_polarisation": {"at 39° from a": 1.43, "at 52° from c": 1.5, "at 46° from c": 1.51}, "birefringence_at_long_wavelengths": 0.068, "birefringence_at_589_nm": 0.073, "abbe_number": 46, "onset_of_direct_absorption_at_1_per_μm_eV": 4.65, "onset_above_band_gap_eV": 0.74, "onset_of_direct_absorption_at_10_per_μm_eV": 6.59, "direct_absorption_at_589_nm_per_μm": 0, "efficiency_of_an_ideal_solar_cell_0.5_μm_thick_by_direct_absorption_percent": 0.0}, "ground_state": {"method": "r²SCAN", "program": "dft", "energy_above_hull_meV_per_atom": 56, "magnetic_order": "ferromagnetic", "kind_of_order_is_decided_in_this_method": false}, "notes_on_the_results": {"notes": ["Every transition is moved up by 2.15 eV, which makes the least direct gap 4.17 eV, as in HSE06. The band gap in HSE06 is 3.91 eV, and without a phonon or the flip of a spin nothing is absorbed between the two.", "The transition across r²SCAN's least direct gap, at Γ, is forbidden or nearly so: its Kane energy 2|p|²/m is under 0.01 eV. The first transition at that point whose mean Kane energy is 1 eV or more lies 2.81 eV higher.", "Direct absorption that is under 1 per μm, but can still matter in a thick piece, begins at the least direct gap of 4.17 eV.", "Some polarisation reaches 1 per μm at 4.63 eV, and each has done so by 5.85 eV. But they don't all reach it at once until 6.33 eV.", "Up to 11 eV, the mean ε₂, smoothed by 0.1 eV, has peaks of 0.47 at 4.9 eV, 1.2 at 7.6 eV, 2.2 at 9.3 eV and 0.84 at 10.3 eV.", "The shift exceeds the gap that it corrects, so the strength of the absorption near the edge is uncertain. Where that absorption is strong, the index is uncertain too, even at long wavelengths. In a magnet one shift for all transitions is crude, and those within an ion's own shell, which colour many such crystals, are missing. If p, d or f levels of Pb form a band edge, spin–orbit coupling mixes them, which can brighten a weak or forbidden transition, though not one that parity forbids, and can shrink the spread between polarisations.", "The remaining notes are on the crystal's structure and ground state.", "The magnetic order is undecided, since the lowest states are too close to rank with confidence.", "The gap depends on the order: in r²SCAN and on the same k-points, another state, with opposed spins and no net moment, has a gap that is 0.13 eV wider.", "Without a U, the gap in r²SCAN of a compound with moments on an open d shell can be several times too narrow."]}, "run_times": {"this_property": ["HSE06 single point with band energies (12 atoms, 36 k-points, bands at 5 k-points, spin-polarised): 52 s on 16 vCPUs (Intel Xeon).", "r²SCAN single point with independent-particle optics (12 atoms, 224 k-points, 96 bands, k·p interpolation between the k-points, spin-polarised): 56 s on 16 vCPUs (Intel Xeon).", "r²SCAN single point with independent-particle optics (12 atoms, 224 k-points, 1 k-point for the optics, 19 empty bands, spin-polarised): 67 s on 16 vCPUs (Intel Xeon).", "Together these used 47 vCPU-minutes."]}}